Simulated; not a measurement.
{"formula": "NiPtF6", "space_group": "R-3", "property": "lattice thermal conductivity", "of": {"temperature_K": 600}, "method": {"name": "the phonons' Boltzmann equation with three-phonon, four-phonon and isotope scattering but none by spins, and wave-like tunnelling between branches, on forces from r²SCAN+U", "program": "The DFT code, phono3py 4.13 and FourPhonon 1.3, with our own scripts for the force constants", "known_error": "In our test of r²SCAN near 300 K on 7 crystals with such strongly damped phonons, it was typically a factor of 1.4 from the measured value, and mostly too low. None of those was a metal or a magnet, or held hydrogen."}, "notes": ["The conductivity is a mean over directions, for the perfect lattice as it is at 0 K, whether or not that survives to this temperature.", "The force constants were fitted to the forces in 170 randomly displaced supercells, with Born charges found by perturbation theory with PBEsol+U, on the crystal as relaxed in that, with a U of 6.2 eV on Ni.", "The forces are those of the ferromagnetic state that was calculated, at 0 K. Heat that the spins carry is left out, and so is their scattering of phonons. That scattering would lower the lattice's part, above all where the spins are disordered. In our test at 300 K, MnF₂, MnO and MnTe, and NiO and Fe₂O₃ with a U, came out at 0.7 to 1.4 times their measured conductivities, but Cr₂O₃ at 3.4 times.", "The strongest bonds set the cubic forces' share, which says little of a loosely held atom.", "The carriers' medians are weighted by the heat that each mode carries, and that of the free path needn't be the product of the other two. These medians follow whichever modes still carry the heat, so more scattering can raise them.", "Branches are counted from the lowest at each wavevector.", "The phonons' mesh has 1,089 wavevectors, and a listed mode's share of the heat is that of all its equivalent wavevectors together. The modes nearest Γ also stand for the longer waves that the mesh misses, so their shares, and those of the lowest frequencies, depend on the mesh.", "Tunnelling between branches is in the conductivity, and is left out of the shares of the heat and of the medians.", "The grains' walls are taken to scatter every phonon. The values by axis within one grain have the bulk crystal's tunnelling.", "The heat capacity and the diffusivity too are the vibrations' alone.", "Wavevectors q are in the reciprocal axes of the conventional cell.", "The values leave out spin–orbit coupling.", "The remaining notes are on the crystal's structure and ground state.", "In our tests on five chlorides and bromides, the gap in r²SCAN with a U was up to 1.5 eV too narrow. We have tested no fluoride, whose gap may be several eV too narrow.", "With spin–orbit coupling a gap in r²SCAN+U is usually too narrow, so it needn't be nearer the real one than the gap without.", "r²SCAN+U can choose the wrong magnetic order, or give one to a crystal that really has none."], "caution": "Some of these results are doubtful; see the notes after them.", "structure": {"cell": {"a": 4.925, "c": 13.67}, "sites": [["Ni", "3a", 0, 0, 0], ["Pt", "3b", 0, 0, 0.5], ["F", "18f", 0.0061, 0.35, 0.2492]], "relaxed_in": "r²SCAN+U (U = 2.4 eV on Ni)", "starting_structure": "a measured one from the Crystallography Open Database"}, "values": {"conductivity_W_per_m_K": 5.2, "conductivity_by_axis_W_per_m_K": {"a": 4.7, "b": 4.7, "c": 6.4}, "isotopically_pure_conductivity_W_per_m_K": 5.2, "conductivity_in_100_nm_grains_W_per_m_K": 4.2, "conductivity_by_axis_within_one_100_nm_grain_W_per_m_K": {"a": 3.8, "b": 3.8, "c": 5.1}, "frequency_below_which_heat_is_carried_in_100_nm_grains_cm-1": {"50%": 68, "90%": 185}, "percent_of_heat_by_the_lowest_three_branches_in_100_nm_grains": 84, "lattice_thermal_diffusivity_mm2_per_s": 1.6, "isochoric_heat_capacity_MJ_per_m3_K": 3.26, "heat_carriers": {"median_free_path_nm": 15, "median_speed_km_per_s": 2.8, "median_lifetime_ps": 5.0, "percent_of_heat_capacity_that_carries_half_the_heat": 2.0}, "frequency_below_which_heat_is_carried_cm-1": {"50%": 61, "90%": 169}, "percent_of_heat_by_frequency_cm-1": {"0 to 50": 40, "50 to 100": 44, "100 to 150": 5, "150 to 200": 5, "200 to 250": 1, "250 to 300": 1, "over 300": 4}, "percent_of_heat_by_branch": {"1": 35, "2": 32, "3": 20, "4": 1, "5": 1, "6": 3, "7 to 24": 9}, "modes_that_carry_the_most_heat": [{"branch": 2, "at": "q = (1/11, 0, 0)", "equivalent_wavevectors": 6, "frequency_cm-1": 17, "speed_km_per_s": 3.6, "lifetime_ps": 41, "percent_of_heat": 4.5}, {"branch": 1, "at": "q = (1/11, 0, 0)", "equivalent_wavevectors": 6, "frequency_cm-1": 17, "speed_km_per_s": 3.2, "lifetime_ps": 30, "percent_of_heat": 2.6}, {"branch": 3, "at": "q = (1/11, 0, 0)", "equivalent_wavevectors": 6, "frequency_cm-1": 27, "speed_km_per_s": 4.5, "lifetime_ps": 16, "percent_of_heat": 2.6}, {"branch": 2, "at": "q = (0, 1/11, 1/3)", "equivalent_wavevectors": 6, "frequency_cm-1": 22, "speed_km_per_s": 2.8, "lifetime_ps": 37, "percent_of_heat": 2.4}, {"branch": 1, "at": "q = (0, 1/11, 1/3)", "equivalent_wavevectors": 6, "frequency_cm-1": 21, "speed_km_per_s": 2.5, "lifetime_ps": 26, "percent_of_heat": 1.3}, {"branch": 3, "at": "q = (1/11, 0, 1/3)", "equivalent_wavevectors": 6, "frequency_cm-1": 43, "speed_km_per_s": 4.0, "lifetime_ps": 9.6, "percent_of_heat": 1.3}, {"branch": 2, "at": "q = (1/11, 1/11, 1/3)", "equivalent_wavevectors": 6, "frequency_cm-1": 34, "speed_km_per_s": 3.3, "lifetime_ps": 18, "percent_of_heat": 1.2}, {"branch": 2, "at": "q = (2/11, 0, 0)", "equivalent_wavevectors": 6, "frequency_cm-1": 34, "speed_km_per_s": 3.6, "lifetime_ps": 15, "percent_of_heat": 1.2}], "heat_capacity_weighted_anharmonic_linewidth_percent_of_frequency": 5.1, "cubic_forces_at_classical_thermal_displacements_percent_of_harmonic": 23, "four_phonon_percent_of_heat_carrying_phonons_scattering": 14, "tunnelling_percent_of_conductivity": 8}, "ground_state": {"method": "r²SCAN+U", "program": "dft", "energy_above_hull_meV_per_atom": 0, "magnetic_order": "ferromagnetic"}, "notes_on_the_results": {"notes": ["The conductivity would be 16% higher without four-phonon scattering, and 1% lower in the relaxation-time approximation.", "Our own correction for the longest sound waves, which phono3py's mesh samples poorly, gives 8% of the conductivity.", "Tunnelling isn't calculated again for the mean values without four-phonon scattering, with one isotope of each element and in grains, but is held at 0.41 W/(m K).", "By the fitted force constants, the lowest optical mode at Γ is 156 cm⁻¹, with 100% of its kinetic energy on F; and the lowest mode of the waves that double the cell, at q = (0, 1/2, 1), is 73 cm⁻¹, with 60% of its kinetic energy on Pt, 25% on F and 16% on Ni.", "At 600 K its phonons are strongly damped. Heat then also shifts their frequencies, which is left out, and can change the value by a third or more.", "A separate calculation of its harmonic spectrum, by frozen waves, found no imaginary mode at its own wavevectors."]}, "run_times": {"this_property": ["Drawing of randomly displaced supercells: 2 s on 4 vCPUs (AMD EPYC).", "r²SCAN+U single point, 120 runs (spin-polarised): from 11 s (32 atoms, 12 k-points) to 34 s (40 atoms, 16 k-points) on 16 vCPUs, summing to 33 min.", "r²SCAN+U single point, 54 runs (spin-polarised): from 22 s (24 atoms, 9 k-points) to 46 s (40 atoms, 6 k-points) on 4 vCPUs (AMD EPYC), summing to 27 min.", "PBEsol+U single point, 2 runs (8 atoms, spin-polarised): 7 s (100 k-points) and 12 s (432 k-points) on 4 vCPUs (AMD EPYC).", "PBEsol+U relaxation (8 atoms, 100 k-points, spin-polarised, 6 steps): 10 s on 4 vCPUs (AMD EPYC).", "PBEsol+U single point with band energies, 3 runs (8 atoms, 432 k-points, spin-polarised): from 10 s (bands at 30 k-points) to 14 s (bands at 138 k-points) on 4 vCPUs (AMD EPYC), summing to 35 s.", "PBEsol+U DFPT permittivity and Born charges with their ground state (8 atoms, 196 k-points, 256-point k-mesh for the field's response in a reduced basis, 840-point k-mesh for the sum of the electric susceptibility, spin-polarised): 2.0 min on 16 vCPUs (AMD EPYC).", "phono3py and FourPhonon, phonon Boltzmann transport with three-phonon scattering and randomly sampled four-phonon processes, after a fit of force constants to given forces (8 atoms, 1,089 three-phonon q-points): 3.3 min on 16 vCPUs (AMD EPYC).", "Together these used 12 vCPU-hours."]}}